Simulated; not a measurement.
{"formula": "Sc3NiIr2", "space_group": "Cmmm", "property": "orbital make-up of the electronic states", "method": {"name": "r²SCAN, with Löwdin's projections of the states", "program": "our DFT code", "known_error": "In our tests on 61 crystals, our DFT code and VASP agreed within 0.05 eV on a centre and 1 point on a share nine times in ten, but another choice of orbitals often changes a share by 10 to 60% of itself, and typically moves a centre by 0.1 eV, or by 0.3 for an early metal's d and 0.7 for a metal's p."}, "notes": ["Our DFT code projects the states on free atoms' orbitals, made orthogonal by Löwdin's method, and our own script averages over energy, so counts and shares are approximate.", "A shell's centre is the mean energy of the middle 80% of its filled states, over all its element's atoms, and its marks are the means around their 10% and 90% points. Its count includes its share of the bonds, so a formally empty shell has one too.", "Energies are from the Fermi level, and states are counted down to −12 eV, or −17 for Sc 3d. A shell may have gaps between its marks, so its centre is a mean and needn't be a level. Weight in a distant band can pull a mark far out, and the centre too.", "Densities of states are of both spins, and are converged to about 5%, except beside narrow peaks and in dips. Those at the Fermi level are averaged over about 0.1 eV, so beside a steep edge they take in its tail.", "The rest of the states lies in shells that aren't named, such as most elements' outer s, or in no orbital, as between the atoms. Most metals' empty p shells aren't projected on, so their neighbours' counts and shares take in part of that weight.", "The d shell of Sc is wide enough to take in part of the neighbours' states, so its weight in the filled states and at the Fermi level can be too high.", "These states are calculated without spin–orbit coupling, which would split Ir 5d."], "caution": "The crystal's structure or ground state is in some doubt; see the notes after the results.", "structure": {"cell": {"a": 4.549, "b": 13.641, "c": 3.157}, "sites": [["Sc", "2a", 0, 0, 0], ["Sc", "4i", 0, 0.3347, 0], ["Ni", "2c", 0.5, 0, 0.5], ["Ir", "4j", 0, 0.1659, 0.5]], "relaxed_in": "r²SCAN", "starting_structure": "a calculated one from the Alexandria database"}, "values": {"filled_shells": {"Sc 3d": {"electrons_per_atom": 1.9, "centre_eV": -2.74, "lower_mark_eV": -4.6, "upper_mark_eV": -0.8}, "Ni 3d": {"electrons_per_atom": 8.9, "centre_eV": -2.0, "lower_mark_eV": -2.9, "upper_mark_eV": -1.2}, "Ir 5d": {"electrons_per_atom": 8.1, "centre_eV": -3.08, "lower_mark_eV": -4.4, "upper_mark_eV": -1.7}}, "states_at_the_fermi_level_per_eV_per_atom": 0.42, "mean_states_per_eV_per_atom_in_ranges_from_the_fermi_level": {"−1.5 to 0 eV": 0.47, "−0.3 to 0 eV": 0.48, "0 to 0.3 eV": 0.49, "0 to 1.5 eV": 0.62}, "shares_at_the_fermi_level_percent": {"Sc 3d": 33, "Ni 3d": 24, "Ir 5d": 18, "the rest": 24}, "states_at_the_fermi_level_per_eV_per_atom_of_its_element": {"Sc 3d": 0.28, "Ni 3d": 0.61, "Ir 5d": 0.23}}, "ground_state": {"method": "r²SCAN", "program": "our DFT code", "energy_above_hull_meV_per_atom": 16, "magnetic_order": "none"}, "notes_on_the_results": {"notes": ["Within 1.5 eV of the Fermi level the density of states, per eV and atom and averaged over about 0.1 eV, is highest (1.06) at the lower end of that range. Within 1.5 eV of the Fermi level it is lowest (0.28) at −0.55 eV.", "The remaining notes are on the crystal's structure and ground state.", "Another structure of this formula, one built by analogy with a form of Sc₃NiPt₂, in space group P-3m1, lies 15 meV per atom below the crystal."]}, "run_times": {"this_property": ["Our DFT code, r²SCAN single point with density of states (6 atoms, 704 k-points, 4,725-point k-mesh for the density of states): 20 s on 16 vCPUs (AMD EPYC)."]}}